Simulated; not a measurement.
{"formula": "Ca3NbN3", "space_group": "Cmcm", "property": "large polarons", "method": {"name": "r²SCAN, by Fröhlich's model and Feynman's solution of it, from the band masses, the Born charges and the vibrations at Γ", "program": "dft", "known_error": "In our tests on six simple semiconductors and halides, the electrons' coupling lay within 20% of the value that follows from measurements in five (listed by Devreese, arXiv:cond-mat/0004497) and was half of it in CuCl (whose measured phonon we took from memory), and holes, edges of d or f bands and compounds of Pb, Bi or Po weren't tested."}, "notes": ["Masses are in electron masses, at the polar phonons' energy from each band edge, and α is the Fröhlich coupling. The model leaves out short-range forces, which can trap a carrier whatever its α.", "Here k is in the reciprocal vectors of the cell that is given."], "caution": "Some of these results are doubtful; see the notes after them.", "structure": {"cell": {"a": 8.756, "b": 10.628, "c": 5.134}, "sites": [["Ca", "4c", 0, 0.107, 0.25], ["Ca", "8g", 0.2201, 0.3885, 0.25], ["Nb", "4c", 0, 0.6915, 0.25], ["N", "4c", 0, 0.8739, 0.25], ["N", "8g", 0.2033, 0.6175, 0.25]], "relaxed_in": "r²SCAN", "starting_structure": "a calculated one from the Open Quantum Materials Database"}, "values": {"electron_frohlich_coupling": null, "electron_polaron_binding_meV": null, "electron_polaron_mass_m_e": null, "hole_frohlich_coupling": 1.81, "hole_polaron_binding_meV": 94, "hole_polaron_mass_m_e": null, "mean_longitudinal_polar_phonon_meV": 48}, "ground_state": {"method": "r²SCAN", "program": "dft", "energy_above_hull_meV_per_atom": 5, "magnetic_order": "none"}, "notes_on_the_results": {"notes": ["ε∞ is 9.34 and ε₀ is 19.1, and 1/ε∞ − 1/ε₀, as a mean over directions, is 0.0637. The longitudinal polar modes that screen most lie between 30 and 92 meV. One mean stands for them only roughly.", "Electrons, at a point near k = (0.33, 0, 0): the conductivity mass is 0.82, and α uses ⟨√m⟩² = 0.81. Summed over the polar modes, α is 1.02, and with a mean phonon of 48 meV the length √(ħ/2mω) is 9.9 Å. The polaron is bound by 49.3 meV, and its mass is 0.98. None of these numbers for the electrons counts as a value, since in r²SCAN another valley at a point near k = (0.04, 0.04, 0.48), or a flat stretch of the band, lies within 0.05 eV of their edge, and the model leaves that out.", "Holes, at a point near k = (0.03, 0.03, 0.49): the conductivity mass is 0.70, and α uses ⟨√m⟩² = 1.8, over 2 bands. Summed over the polar modes, α is 1.81, and with a mean phonon of 51 meV the length √(ħ/2mω) is 6.4 Å. The polaron is bound by 94.0 meV, and its mass is 1.3. With the band's anisotropy, the coupling adds to the polaron's mass, to first order, as α = 3.11 would in a round band. The bands' mixing, which is left out, would make the polaron heavier. By direction and band, the masses run from about 0.13 to 20 or more, so one mass stands for them only roughly. Many carriers would lie further from the edge than the band was followed, so the conductivity mass and the polaron's mass are rough. The band is no ellipsoid, and by a rough estimate its warping could change the polaron's mass by a tenth to a fifth. By another interpolation of the bands, summed over the whole zone with any other valleys, the conductivity mass is about 0.60 instead, so the polaron's mass counts as no value.", "Each band within 0.12 eV of an edge is calculated out to 0.4 Å⁻¹ from it, and interpolated smoothly between the calculated directions. The conductivity mass is from the carriers' mean squared speed in those bands, by Boltzmann's weights. Their kT is set to two fifths of the phonons' energy, so that a parabolic band's current would be carried at that energy.", "For the coupling and the range of masses, a band is taken as a parabola in each direction, which understates α and the polaron's mass where it flattens further out. Where it doesn't reach the phonons' energy, the parabola is fitted where it comes nearest to that, and is rough. In the coupling, a split-off band counts by its Boltzmann factor at 300 K, or is left out if it's over 0.04 eV away and flat in some direction. A polaron's mass is the conductivity mass times the factor that Feynman's whole solution gives for the ellipsoid that best fits its band.", "With so narrow a calculated gap, ε∞ and a light band's mass can be far off, and the polarons' values with them.", "The remaining notes are on the crystal's structure and ground state.", "At its size, the gap in r²SCAN is typically 20 to 40% too narrow, by our tests, and can be under half the real one."]}, "run_times": {"this_property": ["r²SCAN DFPT Γ-point phonons, permittivity and Born charges with their ground state (14 atoms, 90 k-points, 432-point k-mesh for the density and further k-points of its own for the field's response): 2.3 min on 16 vCPUs (AMD EPYC).", "r²SCAN single point with band energies, 2 runs (14 atoms, 90 k-points): 9 s (bands at 98 k-points) and 18 s (bands at 393 k-points) on 16 vCPUs (AMD EPYC).", "r²SCAN single point with band energies (14 atoms, 90 k-points, bands at 1 k-point): 14 s on 4 vCPUs (Intel Xeon).", "r²SCAN single point with band energies (14 atoms, 90 k-points, bands at 393 k-points): 3.1 min on 4 vCPUs (Intel Xeon).", "Together these used 58 vCPU-minutes."]}}